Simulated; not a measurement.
{"formula": "Sc6Ir5Pd", "space_group": "Cmmm", "property": "Bader charges", "method": {"name": "r²SCAN, with Bader's analysis of the density", "program": "our DFT code", "known_error": "In our tests on over 100 crystals, our DFT code's and VASP's mean charges of an element differed by 0.01 e in the median, and by about 0.3 e at most, in perchlorates, where our DFT code's match a calculation with all the electrons."}, "notes": ["Sites are numbered by element in the order of the structure's list, and are given only where an element's atoms differ by 0.05 e or more.", "A Bader charge is not an oxidation state: in a salt it's usually smaller, and in an alloy it also counts how the atoms share the space.", "Our own script averages the atoms' charges, and gives any maximum of the density on a bond between two like atoms of a non-metal or metalloid to those atoms.", "Electrons between the atoms, as in an electride, count as an atom's unless the density has a maximum there.", "The values leave out spin–orbit coupling."], "caution": "The crystal's structure or ground state is in some doubt; see the notes after the results.", "values": {"mean_charges_e": {"Sc": 1.63, "Ir": -1.72, "Pd": -1.17}, "charges_of_unlike_sites_e": {"Ir1": -1.76, "Ir2": -1.65, "Ir3": -1.77}, "mean_basin_volumes_Å3": {"Sc": 9.6, "Ir": 24.4, "Pd": 21.1}}, "structure": {"cell": {"a": 4.579, "b": 13.739, "c": 6.394}, "sites": [["Sc", "4k", 0, 0, 0.248], ["Sc", "8n", 0, 0.3321, 0.2498], ["Ir", "2b", 0.5, 0, 0], ["Ir", "4i", 0, 0.1665, 0], ["Ir", "4j", 0, 0.1661, 0.5], ["Pd", "2c", 0.5, 0, 0.5]], "relaxed_in": "r²SCAN", "starting_structure": "a calculated one from the Alexandria database"}, "ground_state": {"method": "r²SCAN", "program": "our DFT code", "energy_above_hull_meV_per_atom": 4, "magnetic_order": "ferromagnetic", "kind_of_order_is_decided_in_this_method": false}, "notes_on_the_results": {"notes": ["The remaining notes are on the crystal's structure and ground state.", "The magnetic order is undecided, since a rougher run with opposed spins, which are slight within the atomic spheres, ended near or below parallel spins and wasn't followed up. DFT often gives a metal weak moments that the real one lacks, so this one's may not be real."]}, "run_times": {"this_property": ["Our DFT code, r²SCAN single point with Bader charges (12 atoms, 432 k-points, spin-polarised): 55 s on 16 vCPUs (AMD EPYC)."]}}